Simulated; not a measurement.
{"formula": "Co2Al5", "space_group": "P6_3/mmc", "property": "relaxed structure and ground state", "method": {"name": "PBE0", "program": "dft", "in_general": "The crystal is relaxed with density functional theory in a plane-wave PAW code, using PBE0, a hybrid functional with a quarter of exact exchange, with spin. DFT starts from a learned potential's guess (PET-MAD or PET-OMat) where that lies near the starting structure, and from the starting structure too where the guess goes far. A few collinear magnetic orders are tried wherever a moment survives, and the relaxation keeps the starting symmetry unless such an order lowers it. All this is at 0 K, for perfectly ordered crystals, without zero-point energy, spin–orbit coupling, a Hubbard U or long-range dispersion forces. Here r²SCAN relaxes each crystal first and searches its magnetic orders. PBE0 then relaxes it again on a coarser k-mesh, and its energy is corrected to the usual mesh by the change that r²SCAN shows between the two. In HSE06, where we tested it, that leaves an error of about 2 meV per atom in an insulator, and up to 20 in a metal. Where both functionals give a crystal no moments and a gap of over 0.15 eV, and r²SCAN shows that the coarser mesh displaces its structure, that is corrected in the same way.", "caveats": ["The hcp Co that was compared keeps the crystal's symmetry. In our tests in HSE06, a state of its d orbitals with lower symmetry lay up to 0.11 eV per atom below that, though still above fcc Co."]}, "notes": ["PBE0 began from r²SCAN's result, and ran on a coarser k-mesh. Its energy is corrected to the usual mesh by the change that r²SCAN shows between the two, which in a metal leaves it uncertain by 5 to 20 meV per atom.", "The hcp Co that was compared keeps the crystal's symmetry. In our tests in HSE06, a state of its d orbitals with lower symmetry lay up to 0.11 eV per atom below that, though still above fcc Co."], "structure": {"cell": {"a": 7.58, "c": 7.516}, "sites": [["Co", "2c", "1/3", "2/3", 0.25], ["Co", "6h", 0.8726, 0.7452, 0.25], ["Al", "2a", 0, 0, 0], ["Al", "6h", 0.5331, 0.0662, 0.25], ["Al", "12k", 0.1944, 0.3888, 0.0608]], "relaxed_in": "PBE0", "starting_structure": "a measured one from the Crystallography Open Database", "before_relaxation": {"space_group": "P6_3/mmc", "cell": {"a": 7.656, "c": 7.539}, "sites": [["Co", "2c", "1/3", "2/3", 0.25], ["Co", "6h", 0.872, 0.744, 0.25], ["Al", "2a", 0, 0, 0], ["Al", "6h", 0.533, 0.066, 0.25], ["Al", "12k", 0.196, 0.392, 0.061]]}}, "values": {"volume_Å3_per_atom": 13.36, "density_g_per_cm3": 4.49, "formation_energy_eV_per_atom": -0.331, "band_gap_eV": 0.0, "magnetic_order": "none"}, "measured": ["Measured at an unlisted temperature: a = 7.656 Å and c = 7.539 Å (Bradley and Cheng, Zeitschrift für Kristallographie, 1938; COD 1010445). Cells that old were often given in kX units, and so may be 0.2% too short. The relaxed volume is 2.3% smaller. In the measured cell, the relaxed fractional coordinates put every atom within 0.03 Å of its measured place."], "notes_on_the_results": {"notes": ["Relaxed Co₂Al₅: space group P6_3/mmc, 28 atoms in the primitive cell, 13.36 Å³ per atom, 4.49 g/cm³", "Neighbours: Co1 has 9 Al (6 at 2.31 and 3 at 2.62 Å). Co2 has 10 Al at 2.38 to 2.66 Å and 2 Co at 2.90 Å [icosahedron]. Al1 has 6 Co at 2.52 Å and 6 Al at 2.59 Å [icosahedron]. Al2 has 3 Co (2 at 2.38 and 1 at 2.62 Å) and 10 Al (4 at 2.73, 4 at 2.94 and 2 at 3.04 Å). Al3 has 4 Co (1 at 2.31, 1 at 2.50 and 2 at 2.66 Å) and 8 Al at 2.59 to 2.94 Å.", "Formation energy: −0.331 eV per atom, from ferromagnetic fcc Co (space group Fm-3m; PBE0 puts this form 130 meV per atom lower than hcp Co) and fcc Al (space group Fm-3m).", "Magnetism: no moments. No lower state with moments came from a search in r²SCAN, or from a start with high spins in PBE0.", "r²SCAN had relaxed the crystal to 13.48 Å³ per atom.", "Band gap (PBE0): none, so it is a metal."]}, "run_times": {"this_calculation": ["The learned potential PET-OMat, first guess at the structure, which DFT may not use (28 atoms): 12 s on 4 vCPUs (AMD EPYC).", "r²SCAN single point, 9 runs (28 atoms): from 11 s (3×3×3 k-mesh, spin-polarised) to 77 s (5×5×5 k-mesh, spin-polarised, light settings) on 4 vCPUs, summing to 3.9 min.", "r²SCAN single point, 4 runs: from 7 s (28 atoms, 5×5×5 k-mesh, spin-polarised, light settings) to 40 s (56 atoms, 90 k-points, spin-polarised, light settings) on 16 vCPUs, summing to 1.8 min.", "r²SCAN relaxation (28 atoms, 5×5×5 k-mesh, 7 steps): 20 s on 4 vCPUs (AMD EPYC 9R45).", "PBE0 single point (28 atoms, 4×4×4 k-mesh): 2.9 min on 16 vCPUs (AMD EPYC).", "PBE0 single point, 2 runs (28 atoms, 4×4×4 k-mesh, spin-polarised): 5.8 to 7.8 min each on 32 vCPUs.", "PBE0 relaxation (28 atoms, 4×4×4 k-mesh, 4 steps): 16 min on 16 vCPUs (Intel Xeon).", "Together these used 13 vCPU-hours."]}}